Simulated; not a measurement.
{"formula": "KTlTaBr6", "space_group": "P-31c", "property": "Bader charges", "method": {"name": "r²SCAN+rVV10, with Bader's analysis of the density", "program": "our DFT code", "known_error": "In our tests on over 100 crystals, our DFT code's and VASP's mean charges of an element differed by 0.01 e in the median, and by about 0.3 e at most, in perchlorates, where our DFT code's match a calculation with all the electrons."}, "notes": ["A Bader charge is not an oxidation state: in a salt it's usually smaller, and in an alloy it also counts how the atoms share the space.", "Our own script averages the atoms' charges, and gives any maximum of the density on a bond between two like atoms of a non-metal or metalloid to those atoms.", "The values leave out spin–orbit coupling.", "The remaining notes are on the crystal's structure and ground state.", "Without a U, the gap in r²SCAN+rVV10 of a compound with moments on an open d shell can be several times too narrow.", "The magnetic orders were compared without spin–orbit coupling, which is strong on Ta, and can change which is lowest.", "r²SCAN+rVV10 can choose the wrong magnetic order, or give one to a crystal that really has none."], "caution": "The crystal's structure or ground state is in some doubt; see the notes after the results.", "values": {"mean_charges_e": {"K": 0.86, "Tl": 0.72, "Ta": 2.07, "Br": -0.61}, "mean_basin_volumes_Å3": {"K": 22.5, "Tl": 33.7, "Ta": 13.6, "Br": 39.7}}, "structure": {"cell": {"a": 7.798, "c": 12.014}, "sites": [["K", "2b", 0, 0, 0], ["Tl", "2c", "1/3", "2/3", 0.25], ["Ta", "2d", "2/3", "1/3", 0.25], ["Br", "12i", 0.0661, 0.3972, 0.6258]], "relaxed_in": "r²SCAN+rVV10", "starting_structure": "a calculated one from the Alexandria database"}, "ground_state": {"method": "r²SCAN+rVV10", "program": "our DFT code", "energy_above_hull_meV_per_atom": 77, "magnetic_order": "ferromagnetic"}, "notes_on_the_results": {"notes": ["The basins leave out 3% of the cell, where the density is under 0.001 electrons per bohr³.", "The remaining notes are on the crystal's structure and ground state.", "A distortion to a lower symmetry strains the crystal by up to 0.4% and shifts atoms by up to 0.06 Å, which is averaged out in the structure that is given."]}, "run_times": {"this_property": ["Our DFT code, r²SCAN+rVV10 single point with Bader charges (18 atoms, 60 k-points, spin-polarised): 59 s on 16 vCPUs (Intel Xeon)."]}}